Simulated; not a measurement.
{"step": "Rh(acac)(cod)* → Rh(cod)* + acac*", "covered_by": "Al*, 18 in the cell, or 11.4 a nm²", "abbreviations": {"acac": "acetylacetonate, C5H7O2", "cod": "1,5-cyclooctadiene, C8H12"}, "face": "Rh(111)", "about": "Part of a network of reactions for the thermal atomic layer deposition of Rh on itself. The slab was cut from the crystal at rev-vdW-DF2's lattice (a = 3.811 Å), and is 6.6 Å thick, with its lowest 50% of atoms held. In rev-vdW-DF2's tests of this slab with Cl, CO and an adatom, a finer k-mesh than the energies' moved an energy of adsorption by up to 0.01 eV (0.6%), a wider cell (where the site was the same) by 0.04 eV (2.1%), and more held layers by 0.06 eV (3.0%), where the percentages are of those energies' mean size. The clean slab has no moment in rev-vdW-DF2, but r²SCAN+rVV10 has a magnetic state that is 3 meV an atom lower, which isn't used.", "method": "Plane-wave PAW DFT in our DFT code. rev-vdW-DF2 made the structures and vibrations, from starts that learned potentials proposed, and r²SCAN+rVV10, optB88-vdW and RPBE are single points on those structures. optB88-vdW is close kin to rev-vdW-DF2, so their agreement shows little. RPBE has no dispersion, so it binds large fragments too weakly, to the slab and to each other. A star marks what is adsorbed. Energies are electronic, with no zero-point energy unless they say so. PET-MAD ran with D3 dispersion. The slab is Rh100, with its lowest 50 atoms held, in a cell of 1.57 nm² by 27.5 Å, with a dipole correction. Its k-mesh is 2×2 shifted for structures and 3×3 for energies, which are extrapolated from a Gaussian smearing of 0.2 eV. Each energy had a search for lower electronic states. rev-vdW-DF2's also tested for a magnet, and the other methods have spin only where it found one. In a bond or a structure the slab's atoms are marked (s) and the layer's (l), and z is from the slab's highest atom under the layer alone. Atoms count as bonded within 1.22 times the sum of their covalent radii plus 0.1 Å, and hollows of different stacking aren't told apart. Wavenumbers are with the slab held still, so by the reduced mass the stretch of a bond to one of its atoms is too low, by up to about half where that atom is much the lighter. The layer is held still too, so the stretch of a heavy atom's bond to one of its light atoms can be several times too low. The layer serves as the surface. Its atoms stay near their places in the lowest arrangement found in which all touch the slab, and none of the slab's moves by over about 1.8 Å. Each energy is taken against that layer alone. Whatever the equation names is added to the whole layer. Whether such a layer would form, or last at a process's temperature, isn't tested here. Each reactant and product is at its lowest found, in a cell of its own with the whole layer.", "the_layer_alone_in_rev-vdW-DF2": {"copies_by_their_bonds": {"Al to 3 Rh": 18}, "contacts_of_bonding_length_between_copies": {"Al–Al": 33}}, "search": "The learned potential PET-MAD began 32 scans, and refined the lowest. Another search began from a low pose of Rh(acac)(cod)* that DFT had relaxed, and DFT also tried pulling that apart. DFT tried only the lowest few paths, and a lower one may exist. Moves between sites are taken to be faster than the step.", "known_errors": ["Against 15 barriers of small molecules on Ru, Rh, Ir and NiAl, derived from measurements (three are those of functionals that match molecular beams, one of them RPBE), the mean absolute error was 0.41 eV (46% of the mean size) in rev-vdW-DF2, 0.50 (55%) in r²SCAN+rVV10, 0.35 (39%) in optB88-vdW and 0.16 (18%) in RPBE. On average rev-vdW-DF2 put the 7 from the gas 0.56 eV (77%) too low, the 5 splittings on the surface 0.29 eV (31%) too low and the 3 recombinations 0.28 eV (22%) too high. In rev-vdW-DF2, 29 differences between them of over 0.2 eV (0.87 on average) were 58% off, and 86% had the right sign. So rev-vdW-DF2 missed our pass mark (0.2 eV and 25%, with differences under 50% off and 85% right in sign). RPBE met it. Trends between faces are barely tested. No measured case had a halogen, a precursor or a large ligand, or was on Mo or a silicide.", "In all 26 whole reactions that were checked against tabulated enthalpies (of metal halides, carbonyls and RuO₄), all four methods put the way from the gaseous precursor to the film too far uphill, by a mean 1.6 to 1.9 eV a molecule (47% to 57% of the mean size). Their spread doesn't show this error, and how it's shared among the steps is unknown.", "That check is of clean faces. Among spectators only two values were checked, water's binding among O on Ru and CO's barrier to burning among O on Rh (with 0.44 of a layer, against the measured 0.5), and the mean absolute error was 0.18 eV (20% of the mean size) in rev-vdW-DF2, 0.33 (37%) in r²SCAN+rVV10, 0.18 (21%) in optB88-vdW and 0.27 (30%) in RPBE. These are too few for a pass.", "A lower arrangement may exist. A fragment that is no step's reactant has seldom had such a start.", "Of 161 random states and tops on covered faces, a search twice as long from another seed found one lower by over 0.1 eV for 29 (18%), by 1.12 eV at most, and only a higher one for 25. It found one for 1 of the 2 that had none.", "In 14 random cases with no spin in the narrower cells, VASP's r²SCAN+rVV10 gave the saddles' heights over their two ends within 0.008 eV of this program's on average (1.0% of their mean size), and 0.04 eV at worst."], "outcome": "The top is a saddle that was converged on DFT's forces, with a negative curvature along its mode. DFT relaxations from its two sides gave the structures before and after it. Those could stop at 0.05 eV/Å, so either may be a shelf and no true minimum. The Rh–O distance is already 2.53 Å in the minimum before this saddle, as such a bond is stretched in the reactant too.", "top_above_the_reactants_eV": {"covered": {"rev-vdW-DF2": 0.08, "r²SCAN+rVV10": 0.13, "optB88-vdW": 0.06, "RPBE": -0.01, "range": "0.14 eV, of values near zero (0.07 eV without RPBE)"}, "clean": {"rev-vdW-DF2": 0.35, "r²SCAN+rVV10": 0.48, "optB88-vdW": 0.36, "RPBE": 0.08}}, "top_above_the_free_molecule_eV": {"covered": {"rev-vdW-DF2": -4.08, "r²SCAN+rVV10": -4.41, "optB88-vdW": -4.36, "RPBE": -1.83, "range": "2.58 eV, 70% of their mean size (0.33 eV without RPBE)", "signs": "agree"}, "clean": {"rev-vdW-DF2": -2.33, "r²SCAN+rVV10": -2.9, "optB88-vdW": -2.38, "RPBE": 0.59}}, "rise_of_the_top_from_the_clean_face_eV": {"rev-vdW-DF2": -1.75, "r²SCAN+rVV10": -1.51, "optB88-vdW": -1.98, "RPBE": -2.42, "range": "0.91 eV, 48% of their mean size (0.47 eV without RPBE)", "signs": "agree"}, "rates": {"about": "By transition-state theory, at kT/h over the highest in free energy of the top and the two sides, with no tunnelling, diffusion or count of equivalent paths. Where two fragments meet, a constant is per site, and is to be multiplied by both coverages. The adsorbate's atoms vibrate harmonically on a rigid slab, with imaginary modes and those under 50 cm⁻¹ raised to that, which understates the entropy of what is loosely bound. They leave out the layer's own vibrations and the entropy of its arrangements. The products apart have no energy here, so no rise to them is counted.", "°C": [200, 300, 400], "forward": {"rev-vdW-DF2_zero_point_change_to_the_top_eV": -0.02, "rev-vdW-DF2_prefactor_over_the_top_at_300_°C_per_s": "5.4e+12", "log10_rate_constant_per_s": {"rev-vdW-DF2": [12.1, 12.2, 12.3], "r²SCAN+rVV10": [11.5, 11.8, 11.9], "optB88-vdW": [12.2, 12.3, 12.4], "RPBE": [13.0, 13.0, 13.0], "range": [1.5, 1.2, 1.1], "range_without_RPBE": [0.7, 0.5, 0.5]}}, "from_the_gas": {"about": "Of an ideal gas that is trapped at every collision, and then either leaves or takes this step, on 15 sites a nm².", "collisions_per_site_and_s_at_10_Pa": [4600.0, 4200.0, 3800.0], "log10_chance_per_collision": {"rev-vdW-DF2": [0.0, 0.0, 0.0], "r²SCAN+rVV10": [0.0, 0.0, 0.0], "optB88-vdW": [0.0, 0.0, 0.0], "RPBE": [0.0, 0.0, 0.0], "range": [0.0, 0.0, 0.0], "range_without_RPBE": [0.0, 0.0, 0.0]}}}, "in_rev-vdW-DF2": {"apart": {"Rh(acac)(cod)*": "Rh to 4 Al; O to 1 Al; C to 1 Al; O to 2 Al"}, "along_the_path": {"before": {"eV_against_the_top_on_the_structures_mesh": -0.07, "parting_Rh1–O7_Å": 2.53, "bonded": "Rh to 4 Al; O to 1 Al; C to 1 Al; O to 2 Al"}, "top": {"eV_against_the_top_on_the_structures_mesh": 0.0, "parting_Rh1–O7_Å": 3.22, "bonded": "Rh to 4 Al; O to 1 Al; C to 1 Al; O to 2 Al"}, "after": {"eV_against_the_top_on_the_structures_mesh": -0.03, "parting_Rh1–O7_Å": 3.67, "bonded": "Rh to 4 Al; O to 1 Al; C to 1 Al; O to 2 Al"}}, "at_the_top": {"bonds_to_the_slab_Å": {"Rh1–Al(l)": [2.43, 2.55, 2.55, 2.86], "O7–Al(l)": [1.76], "C10–Al(l)": [2.07], "O15–Al(l)": [1.86, 1.99]}, "own_bonds_Å": {"C2–C6": 1.5, "C6–O7": 1.33, "C6–C8": 1.36, "C8–C10": 1.49, "C10–C11": 1.53, "C10–O15": 1.53, "Rh1–C16": 2.31, "Rh1–C18": 2.36, "C16–C18": 1.38, "C18–C20": 1.5, "C20–C23": 1.55, "Rh1–C26": 2.29, "C23–C26": 1.52, "Rh1–C28": 2.28, "C26–C28": 1.4, "C28–C30": 1.5, "C16–C33": 1.51, "C30–C33": 1.54}, "bader_charge_e": -3.81, "bader_charges_e": {"Rh1": -1.28, "C2": 0.03, "C6": 0.59, "O7": -1.4, "C8": -0.06, "C10": -0.21, "C11": 0.01, "O15": -1.39, "C16": -0.09, "C18": -0.09, "C20": 0.04, "C23": 0.05, "C26": -0.09, "C28": -0.1, "C30": 0.04, "C33": 0.05}, "work_function_eV": {"the_layer_alone": 4.57, "with_it": 3.75}, "wavenumbers_cm-1": "59i 40 50 66 78 86 93 116 128 144 163 175 180 184 198 212 220 231 241 256 280 283 308 339 359 363 419 472 476 500 520 532 574 606 652 657 671 728 762 765 793 820 839 845 869 882 930 954 956 971 979 1004 1007 1014 1023 1053 1061 1085 1135 1150 1164 1169 1211 1215 1218 1233 1286 1292 1323 1329 1350 1354 1360 1362 1365 1408 1412 1414 1421 1425 1431 1435 1460 1494 1518 1573 2878 2884 2887 2918 2925 2940 2941 2950 2963 2970 2971 2986 2992 2993 2995 3030 3031 3042 3042", "structure_Å": "Rh1 0.00 0.00 3.55; C2 -1.42 4.07 5.55; H3 -0.50 3.61 5.94; H4 -1.14 5.05 5.13; H5 -2.12 4.23 6.38; C6 -2.01 3.21 4.46; O7 -1.16 3.00 3.46; C8 -3.27 2.70 4.57; H9 -3.77 3.00 5.50; C10 -4.17 1.93 3.67; C11 -5.43 1.57 4.47; H12 -5.17 0.92 5.33; H13 -6.18 1.03 3.86; H14 -5.92 2.48 4.84; O15 -3.67 0.58 3.15; C16 1.11 0.71 5.44; H17 1.39 1.73 5.14; C18 1.87 -0.33 4.94; H19 2.75 -0.07 4.34; C20 1.83 -1.75 5.42; H21 2.46 -1.86 6.32; H22 2.30 -2.38 4.64; C23 0.41 -2.31 5.71; H24 0.44 -3.40 5.56; H25 0.16 -2.15 6.77; C26 -0.71 -1.75 4.85; H27 -1.19 -2.48 4.19; C28 -1.47 -0.62 5.18; H29 -2.48 -0.57 4.75; C30 -1.25 0.29 6.35; H31 -1.77 1.23 6.13; H32 -1.75 -0.13 7.24; C33 0.23 0.59 6.67; H34 0.64 -0.19 7.33; H35 0.28 1.53 7.24; Al(l) -0.68 2.26 1.94; Al(l) 0.41 -1.75 1.91; Al(l) 1.77 0.80 1.91; Al(l) -2.08 0.03 2.08; Al(l) -4.56 2.91 1.89; Al(l) -4.84 -0.01 1.83"}}, "notes": ["Rh(acac)(cod)* is bound differently on the clean face (Rh to 2 Rh; C to 1 Rh (×3); O to 1 Rh (×2)), so the two faces' values are of unlike states.", "On the clean face, the Rh–O distance is already 2.63 Å in the minimum before the saddle, which is past what counts as a bond."], "doubts": ["Some of these results are doubtful; see the notes after them."], "notes_on_the_results": {"doubts": ["Rh(acac)(cod)* is 0.21 eV higher in rev-vdW-DF2 in the lowest pose found with no bond past the usual limit."]}, "run_times": ["a search for a fragment's layers with the learned potential PET-MAD (131 atoms): 1,475 s on 16 vCPUs (Intel Xeon).", "anneals by molecular dynamics, and relaxations with a learned potential, and not DFT (118 atoms): 59 s on one shared H100.", "relaxations with a learned potential, and not DFT (118 atoms): 1 s on one shared H100.", "rev-vdW-DF2 relaxation of a slab in our DFT code, 4 runs (118 atoms): 87 to 127 s each on 16 vCPUs (AMD EPYC, Intel Xeon).", "rev-vdW-DF2 single point on a slab in our DFT code, with a search for lower electronic states, 3 runs (118 atoms): 148 to 2,865 s each on 16 vCPUs (Intel Xeon).", "a search for a fragment's poses with the learned potential PET-MAD (153 atoms): 6,097 s on 16 vCPUs (Intel Xeon).", "a search for a step's saddles with the learned potential PET-MAD, 2 runs (153 atoms): 2,374 to 4,015 s each on 16 vCPUs (AMD EPYC).", "rev-vdW-DF2 search for a saddle and its ends in our DFT code, with the learned potential PET-MAD choosing the steps, 3 runs (153 atoms): 6,107 to 8,323 s each on 16 vCPUs (AMD EPYC, Intel Xeon).", "r²SCAN+rVV10 single point on a slab in our DFT code, with a search for lower electronic states, 2 runs (118 to 153 atoms): 591 to 653 s each on 16 vCPUs (Intel Xeon).", "optB88-vdW single point on a slab in our DFT code, with a search for lower electronic states, 2 runs (118 to 153 atoms): 115 to 378 s each on 16 vCPUs (AMD EPYC, Intel Xeon).", "RPBE single point on a slab in our DFT code, with a search for lower electronic states, 2 runs (118 to 153 atoms): 132 to 216 s each on 16 vCPUs (Intel Xeon).", "a run of our DFT code that needed more memory (153 atoms): 784 s on 16 vCPUs (Intel Xeon).", "rev-vdW-DF2 single point on a slab in our DFT code, with a search for lower electronic states (153 atoms): 760 s on 32 vCPUs (Intel Xeon).", "rev-vdW-DF2 force constants of an adsorbate by finite differences in our DFT code, 6 runs (153 atoms): 1,705 to 6,366 s each on 16 vCPUs (Intel Xeon)."]}